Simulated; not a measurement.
{"formula": "Ag2Cu3F8", "space_group": "P-1", "property": "magnetic ground state among collinear orders", "method": {"name": "r²SCAN+U (U = 3 eV on Cu)", "program": "dft", "known_error": "It can choose the wrong order, or give one to a crystal that really has none, and on three antiferromagnets of divalent Cu in our tests, r²SCAN with a U made the strongest coupling 1.3 to 1.9 times the measured one. Its competing phases and elements may have used any of our builds. Put on one zero, their energies agreed within 0.13 meV per atom in nine of ten, but about one magnetic run in fifty ended in another state."}, "notes": ["The moments are spins alone, and a site's is that within a sphere whose radius is about 0.4 of its atom's shortest bond.", "A label such as Cu1 counts that element's sites, in the structure's order.", "In our tests on five chlorides and bromides, the gap in r²SCAN with a U was up to 1.5 eV too narrow. We have tested no fluoride, whose gap may be several eV too narrow.", "Where Cu is beyond divalent, the gap and the moments can be false: r²SCAN with a U gave both to LaCuO₃, whose films are paramagnetic metals (Wang et al., arXiv:2504.07369, 2025).", "With a U, an order of the d orbitals can distort a crystal far more than it really does."], "caution": "Some of these results are doubtful; see the notes after them.", "structure": {"cell": {"a": 5.441, "b": 6.174, "c": 6.23, "alpha": 116, "beta": 107.43, "gamma": 91.08}, "sites": [["Ag", "2i", 0.1681, 0.7138, 0.4326], ["Cu", "1a", 0, 0, 0], ["Cu", "2i", 0.4876, 0.7456, 0.0035], ["F", "2i", 0.1019, 0.6899, 0.8103], ["F", "2i", 0.1228, 0.1318, 0.8173], ["F", "2i", 0.4317, 0.0551, 0.2192], ["F", "2i", 0.4755, 0.5614, 0.2252]], "relaxed_in": "r²SCAN+U (U = 3 eV on Cu)", "starting_structure": "a calculated one from the Alexandria database"}, "values": {"magnetic_order": "ferromagnetic", "kind_of_order_is_decided_in_this_method": false, "net_moment_μB_per_formula_unit": 3.0, "magnetisation_T": 0.2, "site_moments_μB": {"Cu1": 0.79, "Cu2": 0.79, "F3": 0.05, "F4": 0.06, "F2": 0.08, "F1": 0.08}, "list_of_orders_from_another_structure_or_filling": [{"order": "parallel spins", "energy_meV_per_magnetic_atom": 0}, {"order": "spins opposed in none of the Cu–Cu pairs at 3.01 Å, none at 3.15 Å and all at 5.54 Å", "energy_meV_per_magnetic_atom": 0.0}, {"order": "spins opposed in none of the Cu–Cu pairs at 3.01 Å, half at 3.15 Å and none at 5.54 Å", "energy_meV_per_magnetic_atom": 0.7}, {"order": "spins opposed in none of the Cu–Cu pairs at 3.01 Å, all at 3.15 Å and all at 5.54 Å", "energy_meV_per_magnetic_atom": 1.1}, {"order": "spins opposed in all of the Cu–Cu pairs at 3.01 Å, none at 3.15 Å and half at 5.54 Å", "energy_meV_per_magnetic_atom": 1.2}]}, "ground_state": {"method": "r²SCAN+U", "program": "dft", "energy_above_hull_meV_per_atom": 33}, "notes_on_the_results": {"notes": ["By their coarse meshes of k-points, the list's energies can be several meV off.", "The runs in the list of orders had another structure, spin state or filling of the orbitals than the ground state, so their energies don't measure the coupling of its spins.", "The crystal's relaxation began in space group C2/m with 13 atoms in the primitive cell, and didn't keep that symmetry.", "The magnetic order is undecided, since the lowest states are too close to rank with confidence. One of them has opposed spins and no net moment, and the values are for another.", "This is the lowest state found from 28 collinear starts. The list's distances and energies, per Cu, are from rougher runs with fewer k-points, on one structure from earlier in the search, far from the final one. With the two compared states relaxed and with the full k-points, the best other state (spins opposed in none of the pairs at 3.01 Å, half at 3.15 Å and none at 5.54 Å) lies 0.4 meV per Cu higher. The gap depends on the order: in r²SCAN+U and on the same k-points, another state, with opposed spins and no net moment, has a gap that is 0.12 eV wider. The list leaves out further states, from +2.4 up.", "Parallel spins gain 28 meV per Cu by a distortion that changes the crystal's symmetry, to which an opposed order led, and the comparison allows for that.", "The electrons with a U may settle in several states, and this is the lowest that a search found in this cell. The orbitals with a U have less symmetry than the starting structure, and the atoms were free to follow."]}}